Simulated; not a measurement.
{"formula": "AgHg2PdF8", "space_group": "P2/m", "property": "orbital make-up of the electronic states", "method": {"name": "r²SCAN, with Löwdin's projections of the states", "program": "our DFT code", "known_error": "In our tests on 61 crystals, our DFT code and VASP agreed within 0.05 eV on a centre and 1 point on a share nine times in ten, but another choice of orbitals often changes a share by 10 to 60% of itself, and typically moves a centre by 0.1 eV, or by 0.3 for an early metal's d and 0.7 for a metal's p."}, "notes": ["Our DFT code projects the states on free atoms' orbitals, made orthogonal by Löwdin's method, and our own script averages over energy, so counts and shares are approximate.", "A shell's centre is the mean energy of the middle 80% of its filled states, over all its element's atoms, and its marks are the means around their 10% and 90% points. Its count includes its share of the bonds, so a formally empty shell has one too.", "What a shell has below the lowest energy that is counted, as in the 2s bands of N, O and F, is left out, so its count can be short.", "Energies are from the valence-band top, and states are counted down to −12 eV, or −17 for Hg 5d. A shell may have gaps between its marks, so its centre is a mean and needn't be a level. Weight in a distant band can pull a mark far out, and the centre too.", "The shares of the highest filled and the lowest empty state are means over any states that are degenerate with them. Those within 0.3 eV can differ, since a flatter band nearby can outweigh that state.", "The rest of the states lies in shells that aren't named, such as most elements' outer s, or in no orbital, as between the atoms. Most metals' empty p shells aren't projected on, so their neighbours' counts and shares take in part of that weight.", "These states are calculated without spin–orbit coupling, which would split Hg 5d.", "The remaining notes are on the crystal's structure and ground state.", "r²SCAN can choose the wrong magnetic order, or give one to a crystal that really has none."], "caution": "The crystal's structure or ground state is in some doubt; see the notes after the results.", "values": {"filled_shells": {"Ag 4d": {"electrons_per_atom": 9.9, "centre_eV": -1.08, "lower_mark_eV": -2.8, "upper_mark_eV": -0.3}, "Hg 5d": {"electrons_per_atom": 9.9, "centre_eV": -5.36, "lower_mark_eV": -6.8, "upper_mark_eV": -2.9}, "Pd 4d": {"electrons_per_atom": 7.9, "centre_eV": -3.36, "lower_mark_eV": -6.7, "upper_mark_eV": -1.3}, "F 2p": {"electrons_per_atom": 5.6, "centre_eV": -4.34, "lower_mark_eV": -6.6, "upper_mark_eV": -2.2}}, "shares_within_0.3_eV_of_the_valence_band_top_percent": {"Ag 4d": 72, "F 2p": 22, "Pd 4d": 3, "Hg 5d": 1, "the rest": 3}, "shares_within_0.3_eV_of_the_conduction_band_bottom_percent": {"Pd 4d": 51, "F 2p": 36, "Ag 4d": 3, "Hg 5d": 1, "the rest": 10}, "shares_of_the_highest_filled_state_percent": {"Ag 4d": 69, "F 2p": 25, "Pd 4d": 3, "Hg 5d": 1, "the rest": 1}, "shares_of_the_lowest_empty_state_percent": {"Pd 4d": 51, "F 2p": 38, "Hg 5d": 2, "the rest": 10}}, "structure": {"cell": {"a": 4.886, "b": 7.167, "c": 5.236, "beta": 90.73}, "sites": [["Ag", "1a", 0, 0, 0], ["Hg", "2l", 0.5, 0.2513, 0.5], ["Pd", "1b", 0, 0.5, 0], ["F", "2m", 0.3826, 0, 0.2632], ["F", "2n", 0.3602, 0.5, 0.2558], ["F", "4o", 0.1219, 0.2948, 0.778]], "relaxed_in": "r²SCAN", "starting_structure": "a calculated one from the Alexandria database"}, "ground_state": {"method": "r²SCAN", "program": "our DFT code", "energy_above_hull_meV_per_atom": 51, "magnetic_order": "antiferromagnetic"}, "notes_on_the_results": {"notes": ["The remaining notes are on the crystal's structure and ground state.", "The crystal's relaxation moved far from the starting structure.", "Without a U, the gap in r²SCAN of a compound with moments on an open d shell can be several times too narrow."]}, "run_times": {"this_property": ["Our DFT code, r²SCAN single point with density of states (24 atoms, 72 k-points, 528-point k-mesh for the density of states, spin-polarised): 97 s on 16 vCPUs (Intel Xeon)."]}}